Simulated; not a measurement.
{"formula": "CsGdCdSe3", "space_group": "Cmcm", "property": "infrared spectrum", "method": {"name": "r²SCAN+rVV10, from the harmonic vibrations at Γ and the Born charges, with those charges from Berry phases, and with the electronic permittivity in HSE06", "program": "dft", "known_error": "In our tests of r²SCAN on 200 measured infrared and Raman lines of 41 crystals, half of the frequencies were within 1.6% and nine in ten within 7%, soft ones worst, but no intensity was compared with a measurement; none of those tests was on a magnet."}, "notes": ["By symmetry, the optical modes are 5Ag + 4B1g + B2g + 5B3g, seen in Raman spectra alone; 6B1u + 6B2u + 4B3u, seen in infrared spectra alone; and 2Au, seen in neither.", "Only a few kinds of bond are examined in naming a mode's motion, so it may also stretch others.", "The magnetic order has less symmetry than the atoms, and the modes are averaged over its domains, so any splitting that it causes is left out.", "The lines are at their harmonic, transverse frequencies. Stability away from Γ wasn't calculated. Intensities are areas, averaged over directions and for a mole of the formula as it's written. A relative one has the largest as 100, and is null where symmetry forbids the line. Brackets give the direction of the field that is absorbed. Only the main shares of the kinetic energy are given.", "The remaining notes are on the crystal's structure and ground state.", "The gap in r²SCAN+rVV10 is typically 20 to 30% too narrow, by our tests.", "r²SCAN+rVV10 can choose the wrong magnetic order, or give one to a crystal that really has none."], "caution": "Some of these results are doubtful; see the notes after them.", "values": {"infrared_active_lines": 16, "strongest_line_cm-1": 116, "its_intensity_km_per_mol": 337, "total_intensity_km_per_mol": 942, "highest_polar_longitudinal_frequency_cm-1": 218, "lines": [{"frequency_cm-1": 36, "symmetry": "B1u (∥ c)", "relative_intensity": 0, "raman_active": false, "kinetic_energy": "Cs 38%, Gd 32%, Se 28%"}, {"frequency_cm-1": 42, "symmetry": "Ag", "relative_intensity": null, "raman_active": true, "kinetic_energy": "Cd 40%, Cs 34%, Se 25%"}, {"frequency_cm-1": 43, "symmetry": "B1g", "relative_intensity": null, "raman_active": true, "kinetic_energy": "Cs 82%"}, {"frequency_cm-1": 48, "symmetry": "B3g", "relative_intensity": null, "raman_active": true, "kinetic_energy": "Cs 99%"}, {"frequency_cm-1": 51, "symmetry": "Au", "relative_intensity": null, "raman_active": false, "kinetic_energy": "Gd 56%, Se 44%"}, {"frequency_cm-1": 54, "symmetry": "B3u (∥ a)", "relative_intensity": 0, "raman_active": false, "kinetic_energy": "Cs 76%"}, {"frequency_cm-1": 54, "symmetry": "B1u (∥ c)", "relative_intensity": 4, "raman_active": false, "kinetic_energy": "Cs 41%, Se 30%, Gd 27%"}, {"frequency_cm-1": 62, "symmetry": "B2u (∥ b)", "relative_intensity": 2, "raman_active": false, "kinetic_energy": "Se 30%, Gd 30%, Cd 28%"}, {"frequency_cm-1": 67, "symmetry": "B1g", "relative_intensity": null, "raman_active": true, "kinetic_energy": "Cd 61%, Se 22%, Cs 18%"}, {"frequency_cm-1": 72, "symmetry": "B3u (∥ a)", "relative_intensity": 0, "raman_active": false, "kinetic_energy": "Cd 53%, Se 29%, Gd 16%"}, {"frequency_cm-1": 74, "symmetry": "B3g", "relative_intensity": null, "raman_active": true, "kinetic_energy": "Cd 50%, Se 49%"}, {"frequency_cm-1": 75, "symmetry": "Ag", "relative_intensity": null, "raman_active": true, "kinetic_energy": "Cs 65%, Cd 21%"}, {"frequency_cm-1": 78, "symmetry": "B2u (∥ b)", "relative_intensity": 9, "raman_active": false, "kinetic_energy": "Cs 67%, Cd 20%"}, {"frequency_cm-1": 93, "symmetry": "B1u (∥ c)", "relative_intensity": 8, "raman_active": false, "kinetic_energy": "Gd 41%, Se 30%, Cd 28%"}, {"frequency_cm-1": 105, "symmetry": "B2u (∥ b)", "relative_intensity": 0, "raman_active": false, "kinetic_energy": "Gd 78%, Se 17%"}, {"frequency_cm-1": 114, "symmetry": "B2g", "relative_intensity": null, "raman_active": true, "kinetic_energy": "Se 100%"}, {"frequency_cm-1": 116, "symmetry": "Au", "relative_intensity": null, "raman_active": false, "kinetic_energy": "Se 56%, Gd 44%"}, {"frequency_cm-1": 116, "symmetry": "B1g", "relative_intensity": null, "raman_active": true, "kinetic_energy": "Se 98%"}, {"frequency_cm-1": 116, "symmetry": "B3u (∥ a)", "relative_intensity": 100, "raman_active": false, "kinetic_energy": "Se 54%, Gd 45%"}, {"frequency_cm-1": 130, "symmetry": "B1u (∥ c)", "relative_intensity": 92, "raman_active": false, "kinetic_energy": "Se 56%, Gd 34%"}, {"frequency_cm-1": 131, "symmetry": "B3g", "relative_intensity": null, "raman_active": true, "kinetic_energy": "Se 96%"}, {"frequency_cm-1": 143, "symmetry": "Ag", "relative_intensity": null, "raman_active": true, "kinetic_energy": "Se 98%"}, {"frequency_cm-1": 145, "symmetry": "B1u (∥ c)", "relative_intensity": 6, "raman_active": false, "kinetic_energy": "Se 65%, Gd 35%"}, {"frequency_cm-1": 157, "symmetry": "B2u (∥ b)", "relative_intensity": 8, "raman_active": false, "kinetic_energy": "Se 53%, Gd 45%"}, {"frequency_cm-1": 162, "symmetry": "Ag", "relative_intensity": null, "raman_active": true, "kinetic_energy": "Se 76%, Cd 24%", "motion": "stretches Cd–Se"}, {"frequency_cm-1": 164, "symmetry": "B2u (∥ b)", "relative_intensity": 6, "raman_active": false, "kinetic_energy": "Se 89%"}, {"frequency_cm-1": 165, "symmetry": "B1g", "relative_intensity": null, "raman_active": true, "kinetic_energy": "Se 72%, Cd 28%", "motion": "stretches Cd–Se"}, {"frequency_cm-1": 166, "symmetry": "B3u (∥ a)", "relative_intensity": 19, "raman_active": false, "kinetic_energy": "Se 72%, Cd 28%", "motion": "stretches Cd–Se"}, {"frequency_cm-1": 167, "symmetry": "B3g", "relative_intensity": null, "raman_active": true, "kinetic_energy": "Se 99%"}, {"frequency_cm-1": 181, "symmetry": "Ag", "relative_intensity": null, "raman_active": true, "kinetic_energy": "Se 86%", "motion": "stretches Cd–Se"}, {"frequency_cm-1": 198, "symmetry": "B2u (∥ b)", "relative_intensity": 15, "raman_active": false, "kinetic_energy": "Se 61%, Cd 26%", "motion": "stretches Cd–Se"}, {"frequency_cm-1": 209, "symmetry": "B3g", "relative_intensity": null, "raman_active": true, "kinetic_energy": "Se 55%, Cd 45%", "motion": "stretches Cd–Se"}, {"frequency_cm-1": 209, "symmetry": "B1u (∥ c)", "relative_intensity": 10, "raman_active": false, "kinetic_energy": "Se 54%, Cd 40%", "motion": "stretches Cd–Se"}]}, "structure": {"cell": {"a": 4.281, "b": 15.797, "c": 11.156}, "sites": [["Cs", "4c", 0, 0.2571, 0.25], ["Gd", "4a", 0, 0, 0], ["Cd", "4c", 0, 0.5423, 0.25], ["Se", "4c", 0, 0.9403, 0.25], ["Se", "8f", 0, 0.3782, 0.5463]], "relaxed_in": "r²SCAN+rVV10", "starting_structure": "a measured one from the Crystallography Open Database"}, "ground_state": {"method": "r²SCAN+rVV10", "program": "dft", "energy_above_hull_meV_per_atom": 0, "magnetic_order": "antiferromagnetic"}, "notes_on_the_results": {"notes": ["Those differ slightly, which adds to the error of any difference between the runs, and can by itself fail a check.", "The field's k-mesh was a little too coarse. So HSE06's response is corrected by half of the change that PBEsol shows from that mesh to a converged one, since HSE06's electronic permittivity changed by about that share in our tests. Uncorrected, the mean electronic permittivity is 4.90. In our tests HSE06's electronic permittivity was 5% below the measured one in MnO, and 7 to 25% below PBEsol+U's in four oxides.", "The second strongest line, at 130 cm⁻¹, is 92% as strong as the strongest, so a small error could make them change places.", "The Born charges, as means over directions and each element's atoms, are 1.40 for Cs, 3.53 for Gd, 1.59 for Cd and −2.17 for Se. A line's dipole needn't follow from the mean Born charges, since their principal values run from 1.10 to 1.83 for Cs, from 1.74 to 4.55 for Gd, from 0.89 to 1.98 for Cd and from −3.25 to −1.21 for Se."]}, "run_times": {"this_property": ["r²SCAN+rVV10 finite-difference Γ-point phonons with their ground state (24 atoms, 24 k-points, spin-polarised): 11 min on 16 vCPUs (AMD EPYC).", "r²SCAN+rVV10 single point with Berry-phase polarisation, 22 runs (24 atoms, 48 k-points, spin-polarised): 31 s to 2.1 min each on 16 vCPUs, summing to 34 min.", "HSE06 single point (24 atoms, 8 k-points, spin-polarised): 61 s on 16 vCPUs (Intel Xeon).", "HSE06 DFPT permittivity and Born charges with their ground state (24 atoms, 8 k-points, spin-polarised): 47 min on 32 vCPUs (AMD EPYC).", "PBEsol single point (24 atoms, 12 k-points, spin-polarised): 27 s on 4 vCPUs (AMD EPYC).", "PBEsol single point (24 atoms, 60 k-points, spin-polarised): 26 s on 16 vCPUs (AMD EPYC).", "PBEsol single point with band energies, 2 runs (24 atoms, 60 k-points, spin-polarised): 62 s (bands at 51 k-points) and 63 s (bands at 30 k-points) on 16 vCPUs (AMD EPYC).", "PBEsol DFPT permittivity and Born charges with their ground state (24 atoms, 8 k-points, spin-polarised): 6.9 min on 16 vCPUs (AMD EPYC).", "PBEsol DFPT permittivity and Born charges with their ground state (24 atoms, 36 k-points, further k-points of its own for the field's response, spin-polarised): 4.8 min on 16 vCPUs (AMD EPYC).", "Together these used 41 vCPU-hours."]}}